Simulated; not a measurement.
{"formula": "Er2YbS4", "space_group": "Pnma", "property": "Bader charges", "method": {"name": "r²SCAN, with Bader's analysis of the density", "program": "our DFT code", "known_error": "In our tests on ten compounds of lanthanides with 4f in the core, our DFT code's charge on the lanthanide was 0.03 to 0.08 e higher than VASP's, and no other element's differed by more."}, "notes": ["A Bader charge is not an oxidation state: in a salt it's usually smaller, and in an alloy it also counts how the atoms share the space.", "Our own script averages the atoms' charges, and gives any maximum of the density on a bond between two like atoms of a non-metal or metalloid to those atoms.", "Electrons between the atoms, as in an electride, count as an atom's unless the density has a maximum there.", "The values leave out spin–orbit coupling.", "The remaining notes are on the crystal's structure and ground state.", "Er is calculated as trivalent, with its 4f electrons held in the core, so their moment and levels are left out. Its PAW file is pslibrary's, regenerated with an added f projector that was set by agreement with VASP.", "r²SCAN binds trivalent Yb too weakly, by about 0.6 eV for each Yb atom beyond its usual error, and divalent YbCl₂ by 0.4, in our tests against measurement.", "The ground state's values with spin–orbit coupling are our DFT code's without it, plus the changes that VASP finds in r²SCAN, since our DFT code can't add it with our PAW files that hold 4f electrons in the core."], "caution": "The crystal's structure or ground state is in some doubt; see the notes after the results.", "values": {"mean_charges_e": {"Er": 1.95, "Yb": 1.61, "S": -1.38}, "mean_basin_volumes_Å3": {"Er": 14.8, "Yb": 16.0, "S": 28.2}}, "structure": {"cell": {"a": 12.796, "b": 3.832, "c": 12.935}, "sites": [["Er", "4c", 0.1086, 0.25, 0.0814], ["Er", "4c", 0.1462, 0.25, 0.702], ["Yb", "4c", 0.3695, 0.25, 0.9167], ["S", "4c", 0.0331, 0.25, 0.8813], ["S", "4c", 0.2165, 0.25, 0.2637], ["S", "4c", 0.2548, 0.25, 0.5233], ["S", "4c", 0.472, 0.25, 0.1157]], "relaxed_in": "r²SCAN", "starting_structure": "a calculated one from the Materials Project"}, "ground_state": {"method": "r²SCAN", "program": "our DFT code", "energy_above_hull_meV_per_atom": 0, "magnetic_order_without_the_4f_moments_of_Er": "ferromagnetic", "kind_of_order_is_decided_in_this_method": false}, "notes_on_the_results": {"notes": ["The remaining notes are on the crystal's structure and ground state.", "The magnetic order is undecided, since no order with opposed spins was tried. DFT often gives a metal weak moments, outside its 4f shells, that the real one lacks, so this one's may not be real. In the real crystal, ordered 4f spins can induce such weak moments, and set their order.", "r²SCAN puts ytterbium's filled 4f states too high, which often closes a gap, and then makes its magnetic order unreliable. In that functional the crystal's electrons nearly fill whole bands, so the real one may well be a semiconductor.", "Spin–orbit coupling takes the ground state's density of states at the Fermi level from 0.35 to 0.74 per eV per atom. So large a change may come from a sharp peak, and is then unreliable.", "Its moment on Yb probably comes from its 4f states lying too high, since divalent Yb has none."]}, "run_times": {"this_property": ["Our DFT code, r²SCAN single point with Bader charges (28 atoms, 144 k-points, spin-polarised): 3.2 min on 16 vCPUs (AMD EPYC)."]}}